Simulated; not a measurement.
{"property": "cleavage", "host": "NbSi2", "host_structure": "C40", "plane": "(0 0 0 1)", "series": ["The cleavage of C40 NbSi2", "The cleavage of C40 crystals on (0 0 0 1)"], "definition": "The work of separation is the energy to part the crystal at a cut, per unit area, and so is the sum of the two new faces' energies. The rigid one moves the two sides apart with no atom relaxed, and the traction is its slope with the opening. The cut is the one with the lowest relaxed work that was found in the plane's own cell, and the lowest work also counts any wider cell that was searched. Griffith's toughness is the stress intensity at which a sharp mode-I crack on this plane releases the lowest work, by anisotropic elasticity in plane strain. It is given as a range over the directions of the crack's front. It leaves out lattice trapping and plastic flow, so a ductile metal's real toughness is far higher. The z axis is the plane's normal, so a slab's upper face is (0 0 0 1).", "method": "r²SCAN in VASP 6.6.1 (a patched build), on 27 atoms that are 19.7 Å thick, in a cell of 4.80 × 4.80 Å at 60°, with about 12.5 Å of vacuum once they're apart. The learned potential PET-MAD ranked 3 cuts of the plane's own cell, and searched the lowest for other forms, in 92 relaxations from shakes and bursts of heat. It searched 2 doubled cells likewise, for reconstructions and stepped cuts, in 262 more. r²SCAN then relaxed the starts that are listed, and every value and structure here is DFT's. No atom was added or removed, and a reconstruction of a longer period would be missed. Proposed forms in which a layer peels off were left out, since in a metastable crystal they begin another phase. So were clean faces on which the search's heat or hard shakes had put an atom on another element's site, or sunk one metal below another, which takes diffusion. The slab's middle, with 9 of its atoms, was held as in the crystal. The rest was relaxed on 25 k-points, and the energy is on 64 k-points, with Methfessel–Paxton smearing of 0.2 eV and, where its faces differ, a dipole correction. A relaxation had that only if the slab has a gap and its two vacuum levels differ by over 1 eV. The closed cell has the same points in the plane, and its cut was opened by lengthening its third vector, with fewer points along that as it opens, which can move the curve's tail by up to 3% of the work. All values are from plane waves to 600 eV and the PAW datasets Nb_sv_GW and Si. Stresses were corrected for the basis's Pulay stress. Moments, parallel on each face, were tried on any d elements among the atoms that lose bonds. A magnetic state is given if it's over 4 meV lower, so where moments are just setting in, a traction can be too high by a few per cent of the peak. PBEsol, RPBE and r²SCAN+rVV10 repeated the key energies, and the traction at r²SCAN's peak, as single points on its structures, strained to their own lattices, but for r²SCAN+rVV10, which is on r²SCAN's. The other functionals had the starting moments of r²SCAN's magnetic states, and tried no others. Bader's charges are from critic2. Neighbours are listed out to 3.12 Å, or to 1.22 times the nearest one's distance if that is more, and gaps are those on the k-mesh. There is no spin–orbit coupling, zero-point motion or temperature.", "known_errors": "The main method missed its check against published measurements, most of them taken from abstracts or at second hand: Griffith's toughness was off by 64% (1.3 MPa√m) at the median of 12 measured planes of metallic crystals, and too low in 9, as plastic flow adds to the real one, and the order was right in 60% of the pairs whose measurements differ by over 30%. The plane of lowest toughness was one that is seen to cleave most readily in 36 of 47 crystals. In a sample of planes, a finer k-mesh or a thicker slab moved the work by under 1%, but by 3% where a face reconstructs deeply. Single points in a second code, our DFT code, on the same structures gave most works within 2%, and all within about 4%. With dispersion a slab still attracts its images: twice the vacuum raised such functionals' works by up to 0.013 J/m², which is 3% of a layered crystal's. A harder search of the wider cells was then added wherever a wider form competes, except in metallic elements, but such a plane may have a still lower one. The traction is that of the cut of the lowest rigid work, and on the learned potential another cut's peak is over 10% lower in 4% of planes.", "doubts": ["Some of these results are doubtful; see the notes after them."], "rigid_work_of_separation_J_per_m2": {"r2SCAN": 4.91, "PBEsol": 5.15, "RPBE": 4.35, "r2SCAN+rVV10": 5.43}, "relaxed_work_of_separation_J_per_m2": {"r2SCAN": 4.79, "PBEsol": 5.03, "RPBE": 4.22, "r2SCAN+rVV10": 5.3}, "agreement_on_the_lowest_work": "The methods span 1.08 J/m², or 22% of their mean size.", "peak_traction_GPa": {"r2SCAN": 37.0, "PBEsol": 38.0, "RPBE": 34.0, "r2SCAN+rVV10": 38.0}, "agreement_on_the_traction": "The methods span 4 GPa, or 11% of their mean size.", "opening_at_the_peak_r2SCAN_ang": 0.54, "Griffith_toughness_r2SCAN_MPa_sqrt_m": [1.39, 1.39], "stiffness_along_the_normal_r2SCAN_GPa": 458, "cut": {"bonds_broken_in_the_cell": "2 Si–Si of 2.56 Å, 4 Nb–Si of 2.61 Å", "outermost_atoms": "1 Nb + 2 Si on both faces", "gap_between_its_atomic_planes_ang": 2.19, "bonds_broken_per_nm2": 30.1, "rigid_work_per_broken_bond_r2SCAN_eV": 1.02}, "perfect_crystal_r2SCAN": {"space_group": "P6_222 (180)", "conventional_cell_to_which_the_indices_refer": {"a_ang": 4.795, "c_ang": 6.58, "gamma": 120.0}, "atoms": [{"element": "Nb", "neighbours_ang": "4 Si at 2.613, 4 Si at 2.735, 2 Si at 2.838", "bader_charge_e": 0.87}, {"element": "Si", "neighbours_ang": "2 Si at 2.557, 2 Nb at 2.613, 1 Si at 2.630, 2 Nb at 2.735, 1 Nb at 2.838, 2 Si at 2.840", "bader_charge_e": -0.44}]}, "rigid_opening_r2SCAN": {"columns": ["opening_ang", "energy_J_per_m2", "traction_GPa", "largest_moment_muB"], "rows": ["0 | 0.0 | 0.12 | –", "0.15 | 0.17 | 20.6 | –", "0.3 | 0.574 | 31.8 | –", "0.45 | 1.094 | 36.4 | –", "0.54 | 1.425 | 37.0 | –", "0.6 | 1.646 | 36.8 | –", "0.8 | 2.356 | 33.8 | –", "1.05 | 3.119 | 27.0 | –", "1.4 | 3.883 | 17.0 | –", "1.9 | 4.48 | 7.1 | –", "2.6 | 4.758 | 2.1 | 0.28", "3.6 | 4.869 | 0.54 | 0.27", "apart | 4.914 | – | 0.24"]}, "starts_on_the_coarser_mesh_r2SCAN": [{"start": "the rigid cut", "work_J_per_m2": 4.79, "ended": "as the one given"}, {"start": "the rigid cut", "cut": {"bonds_broken_in_the_cell": "2 Si–Si of 2.56 Å, 4 Nb–Si of 2.61 Å, 1 Si–Si of 2.63 Å, 2 Nb–Si of 2.73 Å, 1 Nb–Si of 2.84 Å, 2 Si–Si of 2.84 Å", "outermost_atoms": "1 Si on the upper face and 1 Nb + 1 Si on the lower", "shape": "it shares one atomic plane's atoms between the sides"}, "work_J_per_m2": 5.1}, {"start": "the potential's lowest", "cut": {"bonds_broken_in_the_cell": "2 Si–Si of 2.56 Å, 4 Nb–Si of 2.61 Å, 1 Si–Si of 2.63 Å, 2 Nb–Si of 2.73 Å, 1 Nb–Si of 2.84 Å, 2 Si–Si of 2.84 Å", "outermost_atoms": "1 Si on the upper face and 1 Nb + 1 Si on the lower", "shape": "it shares one atomic plane's atoms between the sides"}, "work_J_per_m2": 5.07}, {"start": "a shake of the best", "work_J_per_m2": 4.79}, {"start": "the potential's lowest", "cells": 2, "work_J_per_m2": 4.77}], "relaxed_slab_r2SCAN": {"work_function_eV": 4.03, "outermost_atoms_of_either_face": [{"element": "Si", "depth_ang": 0.0, "moved_outwards_ang": 0.03, "moved_sideways_ang": 0.12, "neighbours_ang": "1 Si at 2.593, 1 Nb at 2.632, 1 Nb at 2.714, 2 Si at 2.715, 2 Nb at 2.797, 1 Si at 2.879", "bader_charge_e": -0.41}, {"element": "Nb", "depth_ang": 0.06, "moved_outwards_ang": -0.04, "moved_sideways_ang": 0.0, "neighbours_ang": "2 Si at 2.551, 2 Si at 2.714, 4 Si at 2.797", "bader_charge_e": 0.8}, {"element": "Si", "depth_ang": 2.19, "moved_outwards_ang": 0.03, "moved_sideways_ang": 0.02, "neighbours_ang": "1 Nb at 2.551, 1 Si at 2.571, 1 Si at 2.593, 1 Si at 2.617, 1 Nb at 2.639, 1 Nb at 2.719, 1 Nb at 2.746, 1 Si at 2.821, 1 Nb at 2.845, 1 Si at 2.874", "bader_charge_e": -0.42}, {"element": "Nb", "depth_ang": 2.25, "moved_outwards_ang": -0.03, "moved_sideways_ang": 0.0, "neighbours_ang": "2 Si at 2.592, 2 Si at 2.632, 2 Si at 2.719, 2 Si at 2.746, 2 Si at 2.845", "bader_charge_e": 0.88}], "structure": {"cell_ang": [[4.795, 0.0, 0.0], [2.398, 4.153, 0.0], [0.0, 0.0, 30.0]], "atoms_ang": ["Nb -1.199 -2.077 6.285", "Si -3.549 -0.719 6.223", "Si -1.247 0.719 6.223", "Nb -1.199 2.077 8.477", "Si -1.125 -0.668 8.411", "Si -3.670 0.668 8.411", "Nb -2.398 0.000 10.624", "Si -2.385 -2.841 10.637", "Si -2.410 2.841 10.637", "Nb -1.199 -2.077 12.830", "Si -3.657 -0.658 12.830", "Si -1.139 0.658 12.830", "Nb -1.199 2.077 15.023", "Si -1.139 -0.658 15.023", "Si -3.657 0.658 15.023", "Nb -2.398 0.000 17.216", "Si -2.398 -2.838 17.216", "Si -2.398 2.838 17.216", "Nb -1.199 -2.077 19.422", "Si -3.653 -0.645 19.409", "Si -1.143 0.645 19.409", "Nb -1.199 2.077 21.570", "Si -1.141 -0.641 21.636", "Si -3.654 0.641 21.636", "Nb -2.398 0.000 23.761", "Si -2.397 -2.714 23.824", "Si -2.398 2.714 23.824"]}}, "notes_on_the_results": {"doubts": ["From either of two starts, a single point for PBEsol's value kept under half the moments of the state that it repeats, so it may be another magnetic state's.", "From either of two starts, a single point for RPBE's value kept under half the moments of the state that it repeats, so it may be another magnetic state's.", "r²SCAN gave the host's atoms at the faces moments of up to 0.24 μB, though the crystal isn't a magnet. It tends to overstate metals' magnetism."]}, "run_times": ["r²SCAN relaxation of the crystal, in VASP (9 atoms): 661 s on 32 vCPUs (AMD EPYC).", "a search of cuts and their faces on the learned potential PET-MAD (27 atoms): 301 s on 16 vCPUs (Intel Xeon).", "r²SCAN relaxation of a slab, in VASP, 5 runs (27 to 54 atoms): 793 to 6,202 s each on 32 vCPUs (AMD EPYC, Intel Xeon).", "r²SCAN trial of moments, in VASP (27 atoms): 807 s on 32 vCPUs (AMD EPYC).", "r²SCAN relaxation of a slab, from a shake, in VASP (27 atoms): 1,767 s on 32 vCPUs (AMD EPYC).", "r²SCAN single point of a slab, in VASP, 4 runs (27 atoms): 253 to 2,048 s each on 32 vCPUs (AMD EPYC, Intel Xeon).", "r²SCAN single point of the closed cell, in VASP (27 atoms): 207 s on 32 vCPUs (Intel Xeon).", "r²SCAN single point of a partly opened cut, in VASP, 11 runs (27 atoms): 480 to 2,033 s each on 32 vCPUs (AMD EPYC, Intel Xeon).", "PBEsol relaxation of the crystal, in VASP (9 atoms): 106 s on 32 vCPUs (Intel Xeon).", "PBEsol single point of the closed cell, in VASP (27 atoms): 135 s on 32 vCPUs (AMD EPYC).", "PBEsol single point of a slab, in VASP, 3 runs (27 atoms): 431 to 981 s each on 32 vCPUs (AMD EPYC).", "PBEsol single point of a partly opened cut, in VASP (27 atoms): 277 s on 32 vCPUs (AMD EPYC).", "RPBE relaxation of the crystal, in VASP (9 atoms): 180 s on 32 vCPUs (AMD EPYC).", "RPBE single point of the closed cell, in VASP (27 atoms): 125 s on 32 vCPUs (AMD EPYC).", "RPBE single point of a slab, in VASP, 3 runs (27 atoms): 299 to 643 s each on 32 vCPUs (AMD EPYC, Intel Xeon).", "RPBE single point of a partly opened cut, in VASP (27 atoms): 361 s on 32 vCPUs (Intel Xeon).", "r²SCAN+rVV10 single point of the closed cell, in VASP (27 atoms): 272 s on 32 vCPUs (AMD EPYC).", "r²SCAN+rVV10 single point of a slab, in VASP, 2 runs (27 atoms): 494 to 2,144 s each on 32 vCPUs (AMD EPYC).", "r²SCAN+rVV10 single point of a partly opened cut, in VASP (27 atoms): 907 s on 32 vCPUs (AMD EPYC).", "a search of faces in a wider cell on the learned potential PET-MAD, 2 runs (54 atoms): 653 to 774 s each on 16 vCPUs (AMD EPYC).", "r²SCAN phonons and stiffness of the unstrained crystal, in VASP (36 atoms): 7,608 s on 32 vCPUs (AMD EPYC)."]}